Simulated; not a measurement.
{"property": "XPS core-level shifts at a defect", "host": "diamond", "formula": "C", "space_group": "Fd-3m", "defect": "B on a site of C next to N on a site of C", "symbol": "B_C–N_C(0)", "charge": 0, "series": ["Core-level shifts of B in diamond", "Core-level shifts of N in diamond", "Core-level shifts of the host's atoms around a guest on a site of C next to N on a site of C in diamond"], "method": "Every value is calculated by DFT, and not measured, in the plane-wave PAW program VASP 6.6.1. The cell has 216 sites, on a lattice from r²SCAN in our DFT code, with one mean-value k-point, a cutoff of 410 eV and the PAW files B_GW, C and N. The start is the lowest state of this charge in an earlier search of many sites, shapes and spins, in r²SCAN and HSE06. Its relaxation is in the meta-GGA r²SCAN, as a closed shell. That state's bonds, charges and core levels are used to choose at most three atoms, within 5.5 Å of the defect. On that structure, r²SCAN, the screened hybrid HSE06 and the GGA PBEsol give each one's binding energy as the difference of two total energies (ΔSCF), without and with a whole core hole. Its electron leaves the cell, the valence electrons relax, and the atoms and the other core electrons are held. The hole has no spin, and there is no spin–orbit coupling. Such an energy holds a constant of the PAW file, so only its shift is given, from a reference in the same supercell. Our own code aligns each cell with the perfect one by its far atoms' core levels, and takes out the potential of a charged defect's images, as Kumagai and Oba's point charges (Phys. Rev. B 89, 195205) in the crystal's calculated static permittivity. The warm-ups start from neutral atoms' density, which in a charged cell draws a harmless warning from VASP's mixer (BRMIX).", "definitions": "A positive shift is to a higher binding energy. It's that between two peaks of one sample, with one Fermi level, in the limit of few defects. A defect that moves the Fermi level also moves all the peaks together, which isn't counted. A charged defect's own potential is counted, with no screening by free carriers or by a nearby defect of the other sign. The initial-state part is from the Kohn–Sham core level in the ground state, and the screening part is the rest, which is negative where the electrons screen the hole better than at the reference. The final state is the one that an SCF with a closed shell reached, and there are no satellites, widths or intensities. Few atoms lie beside a dilute defect, so a shift doesn't show that its peak could be seen. A small v is a vacancy.", "lab_check": "This method missed its lab check, whose mark was a mean miss of 25%. On 36 shifts of a host's atom with one or two known bonds changed, r²SCAN's mean miss was 0.63 eV, or 56% of the measured shifts' mean size (59% in HSE06 and 52% in PBEsol). Of the 34 that were measured at 0.3 eV or more, it gave 33 the right sign and 1 almost no shift, but it gave the smaller shift of Si–H in silicon the wrong sign. All are lines of O, C, Si, Ge or As, so no metal's line was checked, and none was measured at a lone defect in a bulk crystal. They are of the same bond at a surface, at an interface or in a film, where its strain, screening and charge differ. Our shift was too large in 13 of the 14 where our defect was charged (mostly O–H), and too small in 15 of the 22 where it was neutral. On 6 shifts between two forms of a guest, mostly in heavily doped or implanted samples, r²SCAN's mean miss was 2.55 eV (89%), with every sign right. Most of that miss is from two shifts in SiO₂ between forms of opposite charge, which it made about 2.5 times too large.", "known_error": "In our tests in r²SCAN, a cell about twice as large moved 35 shifts at 16 charged defects by a mean 0.02 eV (1.5% of their mean size) and at most 0.08, and 12 shifts at 6 neutral ones by a mean 0.04 eV (6%) and at most 0.15, at a deep defect in silicon. A cutoff of 600 eV with harder PAW files for the light elements moved 20 shifts by a mean 0.01 eV (0.7%). Like atoms' core levels in the perfect cells differ by up to 0.04 eV, and mostly by under 0.01, so a shift of under 0.1 eV means little. Searching 61 defects again, with three times the random moves, found a lower state at 7 of their 183 stable charges (4%).", "notes": ["With one k-point, atoms that should be alike beside a deep defect in silicon can differ in their places and shifts, and the most shifted of them is the one given. This host has shown the same error.", "In our test on one pair of gas molecules, the frozen core of this PAW file for B made the B 1s shift 7% larger than all-electron ΔSCF's in PySCF."], "lines": [{"line": "B 1s", "atom": "B1", "which": "the defect's own B", "neighbours_in_r²SCAN": "3 C at 1.57 Å and 1 N at 1.60 Å", "against": "the line of B_C(-1) in the same crystal", "shift_eV": {"r²SCAN": 2.22, "HSE06": 2.27, "PBEsol": 2.17}, "agreement_between_methods": "The three methods agree on the sign. They span 0.10 eV, or 5% of their mean size.", "parts_in_r²SCAN_eV": {"initial_state": 2.12, "screening": 0.1}, "alignment_and_images_included_in_r²SCAN_eV": 0.64, "reference_sites_in_r²SCAN": [{"neighbours": "4 C at 1.58 Å"}]}, {"line": "N 1s", "atom": "N2", "which": "the defect's own N", "neighbours_in_r²SCAN": "3 C at 1.53 Å and 1 B at 1.60 Å", "against": "the line of N_C(+1) in the same crystal", "shift_eV": {"r²SCAN": -1.76, "HSE06": -1.82, "PBEsol": -1.75}, "agreement_between_methods": "The three methods agree on the sign. They span 0.07 eV, or 4% of their mean size.", "parts_in_r²SCAN_eV": {"initial_state": -2.03, "screening": 0.27}, "alignment_and_images_included_in_r²SCAN_eV": -0.64, "reference_sites_in_r²SCAN": [{"neighbours": "4 C at 1.56 Å"}]}, {"line": "C 1s", "atom": "C6", "which": "the C whose bonds the defect changes most, or one of several such, which is on or near a site of its own, 1.6 Å from the nearest part of the defect", "neighbours_in_r²SCAN": "3 C at 1.53 to 1.54 Å and 1 B at 1.57 Å", "against": "the line of C in the perfect crystal", "shift_eV": {"r²SCAN": -1.26, "HSE06": -1.28, "PBEsol": -1.21}, "agreement_between_methods": "The three methods agree on the sign. They span 0.07 eV, or 6% of their mean size.", "parts_in_r²SCAN_eV": {"initial_state": -1.34, "screening": 0.08}, "alignment_and_images_included_in_r²SCAN_eV": -0.01, "reference_sites_in_r²SCAN": [{"neighbours": "4 C at 1.54 Å"}]}], "structure_in_r²SCAN": {"shape": "One B lies on a 4-fold site of C, with 3 C at 1.57 Å and 1 N at 1.60 Å. One N lies on a 4-fold site of C, with 3 C at 1.53 Å and 1 B at 1.60 Å. Those two atoms are 1.60 Å apart.", "largest_force_eV_per_Å": 0.03, "triplet_above_the_closed_shell_at_this_structure_and_k_point_eV": 4.8, "nearest_and_most_shifted_atoms": {"columns": "atom, x, y and z (Å from the defect's middle), and initial-state shift (eV; B 1s, C 1s and N 1s) from its own site in the perfect crystal, or for one of the defect's own atoms from its reference", "rows": ["B1 0.461 -0.461 0.462 +2.12", "N2 -0.461 0.461 -0.461 -2.03", "C3 -1.334 -0.448 -1.335 +1.28", "C4 0.449 1.335 -1.335 +1.28", "C5 -1.335 1.335 0.449 +1.27", "C6 1.362 0.463 1.361 -1.34", "C7 -0.463 -1.361 1.361 -1.34", "C8 1.362 -1.361 -0.463 -1.33", "C9 -2.219 0.441 -2.220 +0.26", "C10 -0.441 2.219 -2.220 +0.26", "C11 -2.219 2.219 -0.441 +0.26", "C12 2.237 -0.446 2.237 -0.26", "C13 0.446 -2.236 2.237 -0.26", "C14 2.236 -2.236 0.446 -0.26", "C15 -0.428 2.212 1.341 +0.20", "C16 -2.212 -1.342 -0.428 +0.20"]}, "references": {"B_C(-1)": "One B lies on a 4-fold site of C, with 4 C at 1.58 Å.", "N_C(+1)": "One N lies on a 4-fold site of C, with 4 C at 1.56 Å."}, "primitive_cell_Å": ["0.0000 1.7799 -1.7799", "-1.7799 -1.7799 0.0000", "0.0000 1.7799 1.7799"], "supercell_matrix": [[-3, 0, 3], [-3, 0, -3], [-3, -6, -3]], "nearest_image_Å": 10.7}, "run_times": ["r²SCAN relaxation in VASP, with core levels and a triplet's single point, 3 runs (216 atoms): 262 to 364 s each on 16 vCPUs (AMD EPYC).", "r²SCAN relaxation of the perfect cell in VASP, with core levels and Bader charges (216 atoms): 156 s on 16 vCPUs (AMD EPYC).", "r²SCAN single point in VASP, and its Bader charges in critic2 (216 atoms): 141 s on 16 vCPUs (AMD EPYC).", "r²SCAN single points without a core hole and with each, in VASP, from a semilocal warm-up, 4 runs (216 atoms): 139 to 393 s each on 16 vCPUs (AMD EPYC, Intel Xeon).", "HSE06 single point without a core hole, in VASP, from a semilocal warm-up, 4 runs (216 atoms): 299 to 394 s each on 16 vCPUs (AMD EPYC).", "HSE06 single point with a core hole, in VASP, from a semilocal warm-up, 6 runs (216 atoms): 282 to 413 s each on 16 vCPUs (AMD EPYC, Intel Xeon).", "PBEsol single points without a core hole and with each, in VASP, from a semilocal warm-up, 4 runs (216 atoms): 114 to 286 s each on 16 vCPUs (AMD EPYC).", "PBEsol single point without a core hole, in VASP, from a semilocal warm-up (216 atoms): 80 s on 16 vCPUs (AMD EPYC)."]}